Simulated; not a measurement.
{"formula": "MnPd6Al5", "space_group": "Cmmm", "property": "Bader charges", "method": {"name": "r²SCAN, with Bader's analysis of the density", "program": "our DFT code", "known_error": "In our tests on over 100 crystals, our DFT code's and VASP's mean charges of an element differed by 0.01 e in the median, and by about 0.3 e at most, in perchlorates, where our DFT code's match a calculation with all the electrons."}, "notes": ["Sites are numbered by element in the order of the structure's list, and are given only where an element's atoms differ by 0.05 e or more.", "A Bader charge is not an oxidation state: in a salt it's usually smaller, and in an alloy it also counts how the atoms share the space.", "Our own script averages the atoms' charges, and gives any maximum of the density on a bond between two like atoms of a non-metal or metalloid to those atoms.", "Electrons between the atoms, as in an electride, count as an atom's unless the density has a maximum there.", "The remaining notes are on the crystal's structure and ground state.", "r²SCAN can give a metal moments that are too large, or that the real one lacks, and can choose the wrong order."], "structure": {"cell": {"a": 4.332, "b": 12.993, "c": 6.114}, "sites": [["Mn", "2a", 0, 0, 0], ["Pd", "4l", 0, 0.5, 0.2587], ["Pd", "8n", 0, 0.1708, 0.2526], ["Al", "2d", 0, 0, 0.5], ["Al", "4i", 0, 0.3362, 0], ["Al", "4j", 0, 0.3344, 0.5]], "relaxed_in": "r²SCAN", "starting_structure": "a calculated one from the Alexandria database"}, "values": {"mean_charges_e": {"Mn": 0.86, "Pd": -1.63, "Al": 1.79}, "charges_of_unlike_sites_e": {"Al1": 1.76, "Al2": 1.73, "Al3": 1.86}, "mean_basin_volumes_Å3": {"Mn": 11.0, "Pd": 21.2, "Al": 6.8}}, "ground_state": {"method": "r²SCAN", "program": "our DFT code", "energy_above_hull_meV_per_atom": 25, "magnetic_order": "antiferromagnetic"}, "run_times": {"this_property": ["Our DFT code, r²SCAN single point with Bader charges (24 atoms, 288 k-points, spin-polarised): 1.9 min on 16 vCPUs (AMD EPYC)."]}}